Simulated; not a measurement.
{"formula": "Rh2HfAl", "space_group": "P4/mmm", "property": "optical response and colour of a metal", "method": {"name": "r²SCAN", "program": "dft", "known_error": "In our tests on 21 metals, its reflectance near 633 nm missed the measured one by 4 percentage points in the median, but by 19 to 28 in copper, TiN and AuAl₂, and in an earlier test by 38 in VN."}, "notes": ["The spectrum is that of independent particles, without local fields or spin–orbit coupling. The free electrons' damping isn't calculated, but taken as 0.1 eV. The transitions between bands are smeared by 0.1 eV, and their lifetimes, which would smooth peaks and dips, are left out.", "A reflectance is a flat surface's at normal incidence, and the colour is that of its mirror reflection in daylight. They and ε are means over polarisations. The film is free-standing and has that mean ε, and the sunlight is AM1.5G. The sphere is far smaller than the wavelength, and a value for a range is a mean over photon energy. The dip is the lowest clear local minimum from 390 to 750 nm, and its place is only rough.", "The lowest plasmon is taken as the first energy at which ε₁ rises through zero with an ε₂ under 2, or under 5 if that zero is sharp. The strongest peak of energy loss can lie far higher. Over 8 eV ε₁ often grazes zero, so the plasmon can be many eV wide, and another zero could have counted. Its energy hasn't been tested against measurement."], "caution": "The crystal's structure or ground state is in some doubt; see the notes after the results.", "values": {"unscreened_plasma_energy_of_free_electrons_eV": 4.68, "least_unscreened_plasma_energy_over_polarisations_eV": 2.33, "polarisation_of_plasmon_and_onset": "across c", "lowest_plasmon_eV": 16.99, "interband_onset_eV": null, "reflectance_percent": {"450 nm": 38, "550 nm": 38, "633 nm": 50, "650 nm": 51}, "permittivity_at_633_nm": {"ε1": -0.46, "ε2": 15}, "dip_in_reflectance": {"wavelength_nm": 520, "reflectance_percent": 37}, "interband_ε2": {"0.5 eV": 13, "0.75 eV": 17, "1 eV": 19, "1.25 eV": 24, "1.5 eV": 23, "2 eV": 14, "3 eV": 11, "5 eV": 14}, "plasmonic_quality_−ε1/ε2_at_633_nm": 0.03, "colour_CIELAB": {"L*": 70, "a*": 8, "b*": 3, "C*": 9}, "sunlight_absorbed_by_an_opaque_piece_percent": 48, "daylight_through_a_10_nm_film_percent": 37, "width_of_hyperbolic_range_eV": 0.25, "absorption_of_a_small_sphere_in_water_um2_per_um3": {"400 to 700 nm": 15, "700 to 1350 nm": 5.9}, "mean_interband_ε2_from_800_to_2500_nm": 20}, "structure": {"cell": {"a": 3.213, "c": 5.973}, "sites": [["Rh", "2g", 0, 0, 0.2608], ["Hf", "1c", 0.5, 0.5, 0], ["Al", "1d", 0.5, 0.5, 0.5]], "relaxed_in": "r²SCAN", "starting_structure": "a calculated one from the Alexandria database"}, "ground_state": {"method": "r²SCAN", "program": "dft", "energy_above_hull_meV_per_atom": 79, "magnetic_order": "none"}, "notes_on_the_results": {"notes": ["The free electrons' plasma energy is 4.68 eV (5.5 across c and 2.3 along c). The plasmon is given for light polarised across c, where the crystal conducts best. That polarisation's ε₁ first rises through zero at 2.07 eV, but with an ε₂ of 9.3 that is too damped to count as a plasmon. The lowest zero that is sharp, or has little loss, is the plasmon at 16.99 eV.", "Up to 8 eV, the mean ε₂ of the transitions between bands has local peaks of 24 at 1.3 eV, 15 at 3.7 eV and 15 at 5.2 eV. For light polarised across c, the ε₂ of the transitions between bands is already over 1 at 0.3 eV, the lowest energy that is looked at, so no onset is given. A clear window, in which it stays under 1 just above the plasmon, is looked for only where the plasmon lies under 5 eV.", "At 633 nm, by axis, ε is −1.6 + 11i across c and 1.7 + 23i along c. Depending on the polarisation, it reflects 47% across c and 55% along c, a contrast of 8 points.", "Between 0.5 and 5 eV, a small sphere of it in water absorbs with its most prominent peak at 2.12 eV, where its cross-section for each volume is 18 μm² per μm³ and ε is 0.84 + 8.7i. By 5 eV that cross-section has risen further, to 34. The sphere's plasmon needs ε₁ near −3.5 and a small ε₂.", "From 0.51 eV to 0.76 eV the crystal is hyperbolic: ε₁ is negative for one polarisation and positive for another, and in both larger in size than ε₂. The loss matters least at 0.57 eV, where ε is −60 + 33i across c and 17 + 9.2i along c. Its lower end is set by the positive ε₁, and just beyond it ε is 9.1 + 10i along c. Its upper end is set by the negative ε₁, and just beyond it ε is −25 + 25i across c.", "The remaining notes are on the crystal's structure and ground state.", "The crystal lies 79 meV per atom above another structure of this formula, one from OQMD in space group I4/mmm."]}, "run_times": {"this_property": ["r²SCAN single point with independent-particle optics (4 atoms, 968 k-points, 484-point k-mesh for the optics, 68 bands, k·p interpolation between the k-points): 61 s on 4 vCPUs (Intel Xeon)."]}}